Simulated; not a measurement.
{"formula": "Rb2NaCuBr5", "space_group": "Cmc2_1", "property": "electric field gradients and quadrupole couplings", "method": {"name": "r²SCAN+U+rVV10 (U = 3 eV on Cu)", "program": "dft", "known_error": "In our tests on 74 crystals, none a known magnet or with a U, 83 quadrupole couplings lay typically 10% from the measured ones, but small ones can be far off, and in four salts with nearly degenerate d orbitals Fe's Mössbauer splittings were mostly 1.6 to 3 times too large."}, "notes": ["The gradients are for atoms at rest. Vzz is the tensor's principal value of largest size. A coupling is the size of eQVzz/h, for the isotope's tabulated quadrupole moment Q (Stone, IAEA, INDC(NDS)-0833, 2021). A site's number counts its element's sites in the structure's order.", "The gradients are those of the magnetic state, whose order, uneven filling of the orbitals or slight distortion can give a site a gradient or an asymmetry that the structure's symmetry forbids. Where it makes a site's atoms differ, the largest is given. An NQR line leaves out the hyperfine field of that order, which would split it.", "The remaining notes are on the crystal's structure and ground state.", "In our tests on five chlorides and bromides, the gap in r²SCAN with a U was up to 1.5 eV too narrow.", "r²SCAN+U+rVV10 can choose the wrong magnetic order, or give one to a crystal that really has none."], "caution": "Some of these results are doubtful; see the notes after them.", "values": {"sites": {"Rb1": {"Vzz_1e21_V_per_m2": 2.66, "asymmetry": 0.16, "isotope": "87Rb", "quadrupole_coupling_size_MHz": 8.57, "highest_NQR_line_MHz": 4.3}, "Rb2": {"Vzz_1e21_V_per_m2": -0.98, "asymmetry": 0.42, "isotope": "87Rb", "quadrupole_coupling_size_MHz": 3.17, "highest_NQR_line_MHz": 1.63}, "Na": {"Vzz_1e21_V_per_m2": 0.35, "asymmetry": 0.75, "isotope": "23Na", "quadrupole_coupling_size_MHz": 0.89, "highest_NQR_line_MHz": 0.485}, "Cu": {"Vzz_1e21_V_per_m2": -12.9, "asymmetry": 0.08, "Vzz_axis": "at 67° to its shortest bond (to Br)", "isotope": "63Cu", "quadrupole_coupling_size_MHz": 68.6, "highest_NQR_line_MHz": 34.3}, "Br1": {"Vzz_1e21_V_per_m2": -28.3, "asymmetry": 0.75, "isotope": "79Br", "quadrupole_coupling_size_MHz": 211, "highest_NQR_line_MHz": 115}, "Br2": {"Vzz_1e21_V_per_m2": 1.93, "asymmetry": 0.98, "isotope": "79Br", "quadrupole_coupling_size_MHz": 14.4, "highest_NQR_line_MHz": 8.3}, "Br3": {"Vzz_1e21_V_per_m2": 22.1, "asymmetry": 0.3, "isotope": "79Br", "quadrupole_coupling_size_MHz": 165, "highest_NQR_line_MHz": 83.7}, "Br4": {"Vzz_1e21_V_per_m2": -3.34, "asymmetry": 0.71, "isotope": "79Br", "quadrupole_coupling_size_MHz": 24.9, "highest_NQR_line_MHz": 13.5}, "Br5": {"Vzz_1e21_V_per_m2": 29.3, "asymmetry": 0.25, "isotope": "79Br", "quadrupole_coupling_size_MHz": 219, "highest_NQR_line_MHz": 111}}}, "structure": {"cell": {"a": 4.392, "b": 19.436, "c": 13.663}, "sites": [["Rb", "4a", 0, 0.1285, 0], ["Rb", "4a", 0, 0.1308, 0.3623], ["Na", "4a", 0, 0.2105, 0.7031], ["Cu", "4a", 0, 0.4299, 0.0676], ["Br", "4a", 0, 0.0476, 0.6408], ["Br", "4a", 0, 0.3045, 0.3364], ["Br", "4a", 0, 0.3081, 0.0522], ["Br", "4a", 0, 0.357, 0.6826], ["Br", "4a", 0, 0.5024, 0.9303]], "relaxed_in": "r²SCAN+U+rVV10 (U = 3 eV on Cu)", "starting_structure": "a calculated one from the Alexandria database"}, "ground_state": {"method": "r²SCAN+U+rVV10", "program": "dft", "energy_above_hull_meV_per_atom": 58, "magnetic_order": "ferromagnetic", "kind_of_order_is_decided_in_this_method": false}, "notes_on_the_results": {"notes": ["Among the atoms of Cu, Vzz lies along 2 different directions.", "By Löwdin's projections, Cu's d orbitals hold 9.54 electrons, and dxy + dx²−y² − (dxz + dyz)/2 − dz² is −0.42, with z along the axis of Vzz. These counts move charge from anions to cations, so they compare only between sites with like neighbours, and to about 0.03 electron. A positive imbalance makes Vzz more positive, but uneven p orbitals, which aren't counted, often outweigh it.", "Where the asymmetry is near 1, Vzz's sign and axis say little.", "The remaining notes are on the crystal's structure and ground state.", "The magnetic order is undecided, since the lowest states are too close to rank with confidence.", "The electrons with a U may settle in several states, and this is the lowest that a search found in this cell."]}, "run_times": {"this_property": ["r²SCAN+U+rVV10 single point with electric field gradients (18 atoms, 80 k-points, spin-polarised): 69 s on 16 vCPUs (Intel Xeon).", "r²SCAN+U+rVV10 single point (18 atoms, 80 k-points, spin-polarised): 3.3 min on 16 vCPUs (Intel Xeon).", "Together these used 71 vCPU-minutes."]}}